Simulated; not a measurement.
{"material": "amorphous SiO₂/largely crystalline HfO₂ with an oxide layer of 75% In and 25% V", "family": "dipole layers between amorphous silica and largely crystalline hafnia", "design": {"dopant": "In", "codopant": "V", "share": 25}, "added_cations_1e14_per_cm2": {"In": 5.44, "V": 1.81}, "method": "Learned potentials made this structure. NEP89 quenched the two films, and PET-MAD relaxed them, and then, with every mass set to 25 u, melted the middle of the stack at 5000 K, held it at 3200 K for 4.5 ps, cooled it to 1400 K in 9 ps and then to 100 K, and relaxed it. r²SCAN at 500 eV (PAW, Γ point, dipole correction) then relaxed it for up to 12 steps, towards 0.12 eV/Å. Atoms tagged 0 stayed where the potentials put them, and those tagged 2 moved as one body. The undoped stacks' and crystalline oxides' values were calculated beforehand in the DFT code, with the same PAW files. A threshold shift is the vacuum step of a blank, which is the same stack with a layer of HfO₂, less this stack's.", "check_against_measurements": "This method missed its check: for six elements, differences between mean shifts were 0.32 V off, where 0.25 was allowed and predicting no change gives 0.44. That supports a large change's direction, and not its size. The other quantities are unchecked. No measured shift was compared for In. No measured shift was compared for V.", "limits": "There is no silicon channel, gate metal or fixed charge, and the layer was put at the interface by hand. The potentials have no explicit long-range electrostatics. PET-MAD's energies favour large dipoles more than r²SCAN's do, so it probably exaggerates differences between layers. The slab's free faces can set its gap. The melt's height is fixed by an assumed volume for each oxide, which the added thickness mostly repeats.", "note": "This is one small glass. Its step scatters from glass to glass by 0.6 to 1.2 V, depending on the layer, so only the mean of many is a prediction. A state's shares are as the DFT code divides it among the atoms, and another division would give other shares.", "zero_of_the_shifts": "The blank only adds HfO₂ to HfO₂, which should shift nothing, yet its vacuum step lies 0.26 ± 0.05 V from that of the stack with no layer, for an unknown cause. So the zero of these shifts is unsure by about that much, and those from the blank were mostly more negative than the measured ones. This layer's mean shift is negative from the blank and positive from the stack with no layer, so the calculation doesn't show which way it moves a threshold.", "threshold_shift_of_all_cells_V": {"mean": -0.093, "standard_error": 0.066, "cells": 123, "mean_from_the_stack_with_no_layer": 0.174}, "left_out_of_the_mean_because": "the gap was under 0.2 eV", "r2SCAN": {"vacuum_step_hafnia_less_silica_eV": -2.799, "slab_gap_eV": 0.056, "highest_filled_state_shares": {"O": 0.93, "Si": 0.06, "Hf": 0.0, "In": 0.0, "V": 0.0}, "lowest_empty_state_shares": {"O": 0.3, "Si": 0.0, "Hf": 0.02, "In": 0.05, "V": 0.62}, "threshold_shift_V": 1.298, "largest_force_left_eV_per_angstrom": 0.115, "dopants": {"In": {"effective_coordination_number": 4.8, "oxygen_bond_angstrom": 2.12, "share_of_its_oxygens_on_Si": 0.36, "share_of_its_oxygens_on_Hf": 0.52}, "V": {"effective_coordination_number": 3.75, "oxygen_bond_angstrom": 1.702, "share_of_its_oxygens_on_Si": 0.12, "share_of_its_oxygens_on_Hf": 0.38}}, "Si_O_Si_bridges": 42, "oxygens_on_one_Si": 11, "O_O_bonds": 0}, "structure_from_the_learned_potentials": {"cell_angstrom": [10.5, 10.5, 29.0], "elements": "O Si O O O O Si O O O Si O O O Si O O Si O Si O Si O O O Si O Si Si O Si Si O O O O Si O O O O O Si O O O O O Si Si Si Si O O O O O O O O Si O O Si Si Si O O Si O Si O O Hf O Hf Hf Hf Hf O Hf O Hf Hf O O Hf O Hf O Hf O Hf O O Hf O O O Hf O Hf O O O O O O O O O O Hf O O O O O O O O O O O Hf Hf Hf O Hf O O Hf O O O O Hf O Hf O Hf O O O O In V O V In O In O O O O O O O O In O O In In O", "tags": "0101000010011010010001010111010000100011110111101101010110111110100100111122112212211212121122221111122122211221212221111222122111121211122221211111111111111111111111", "positions_angstrom": [[2.121, 7.28, 5.043], [7.065, 8.215, 9.543], [10.264, 1.556, 7.778], [4.61, 2.711, 12.446], [2.691, 8.242, 7.532], [8.355, 8.876, 6.597], [4.831, 10.38, 5.926], [0.05, 10.174, 5.817], [6.622, 1.667, 13.852], [6.27, 8.581, 8.165], [0.687, 0.964, 6.554], [2.404, 9.304, 11.574], [1.308, 2.699, 9.855], [10.127, 7.461, 5.414], [1.061, 8.824, 10.77], [0.096, 8.623, 7.83], [5.405, 4.219, 6.192], [5.93, 5.452, 9.894], [1.073, 3.748, 7.382], [0.381, 2.865, 8.537], [3.674, 9.359, 5.348], [7.931, 3.345, 8.908], [3.021, 3.514, 5.519], [8.59, 7.474, 9.483], [0.8, 4.905, 5.059], [4.777, 4.787, 14.894], [4.686, 3.29, 15.558], [5.393, 1.324, 12.774], [0.868, 6.426, 5.626], [7.182, 4.427, 9.97], [1.425, 3.586, 5.807], [3.498, 0.993, 8.149], [4.831, 1.484, 5.452], [4.603, 10.494, 7.519], [7.407, 9.632, 10.202], [6.742, 6.724, 6.435], [9.913, 8.779, 6.367], [4.023, 2.496, 7.751], [3.388, 0.747, 9.75], [2.435, 4.045, 11.763], [8.699, 0.981, 11.536], [7.635, 3.666, 7.4], [6.857, 8.356, 6.679], [4.78, 4.938, 10.917], [0.943, 10.241, 9.983], [9.547, 3.542, 9.2], [6.276, 7.021, 10.328], [1.055, 6.288, 7.245], [4.022, 4.153, 12.082], [9.618, 7.116, 10.631], [1.317, 7.613, 8.135], [7.883, 5.234, 14.968], [0.813, 2.128, 5.404], [3.231, 7.994, 15.154], [2.126, 0.716, 7.296], [10.2, 8.351, 11.511], [4.438, 0.175, 13.316], [6.137, 9.443, 5.683], [7.474, 1.809, 9.371], [1.204, 7.469, 9.779], [2.268, 0.31, 10.815], [6.047, 0.905, 11.38], [4.123, 5.011, 13.454], [5.452, 5.758, 6.806], [7.436, 0.728, 10.568], [3.242, 7.932, 6.014], [4.287, 6.706, 6.199], [8.762, 6.205, 14.062], [4.372, 2.923, 6.208], [5.309, 5.519, 8.412], [1.334, 2.894, 11.478], [3.594, 5.394, 15.913], [5.989, 1.783, 18.196], [7.748, 5.825, 18.514], [2.584, 3.416, 21.936], [4.334, 4.83, 22.422], [4.378, 5.862, 18.701], [9.674, 3.252, 19.921], [4.333, 10.077, 22.436], [6.088, 5.942, 22.142], [6.111, 8.41, 19.85], [9.582, 3.412, 21.94], [0.833, 4.828, 22.422], [2.62, 8.412, 19.851], [5.992, 4.485, 18.326], [2.583, 0.69, 22.14], [9.562, 8.405, 19.825], [4.332, 8.704, 23.907], [2.633, 3.269, 16.401], [7.83, 3.455, 23.895], [4.347, 0.498, 18.506], [0.91, 3.929, 15.76], [9.584, 2.162, 23.524], [2.583, 8.664, 21.952], [4.33, 3.458, 23.893], [0.835, 10.076, 22.436], [2.371, 1.746, 14.973], [7.808, 7.29, 20.053], [2.836, 1.952, 17.954], [0.85, 5.932, 18.501], [2.698, 6.95, 18.388], [7.836, 4.828, 22.426], [0.833, 6.262, 23.953], [7.81, 9.824, 20.303], [4.334, 1.019, 23.952], [6.081, 3.418, 21.938], [6.081, 8.665, 21.952], [0.883, 4.599, 20.262], [7.868, 4.556, 20.192], [0.834, 1.018, 23.954], [0.836, 3.456, 23.893], [1.084, 6.656, 16.464], [2.584, 7.409, 23.531], [4.286, 4.535, 20.26], [7.839, 6.262, 23.956], [9.583, 0.685, 22.144], [6.086, 0.69, 22.142], [2.654, 9.757, 18.289], [6.262, 5.372, 14.808], [6.137, 9.758, 18.323], [0.85, 9.738, 20.323], [9.585, 5.94, 22.138], [9.582, 8.662, 21.951], [4.334, 6.263, 23.951], [6.075, 3.128, 19.765], [7.832, 10.076, 22.438], [6.084, 2.166, 23.523], [9.855, 4.238, 18.212], [2.596, 3.134, 19.79], [8.04, 2.04, 19.711], [4.301, 1.999, 20.023], [2.584, 2.166, 23.522], [4.354, 9.79, 20.253], [2.582, 5.942, 22.137], [0.84, 7.295, 19.999], [0.373, 1.459, 16.842], [7.759, 0.463, 18.487], [7.834, 1.017, 23.957], [9.585, 7.408, 23.531], [0.834, 8.703, 23.907], [6.086, 7.411, 23.533], [6.059, 6.98, 18.239], [7.829, 8.702, 23.909], [8.101, 1.625, 16.718], [2.58, 4.446, 18.193], [8.654, 2.175, 13.098], [2.267, 6.632, 15.296], [8.468, 3.709, 14.536], [0.86, 0.917, 15.244], [6.156, 1.78, 15.939], [10.02, 1.241, 14.309], [3.464, 10.058, 14.95], [9.496, 9.873, 18.338], [9.537, 6.882, 18.348], [8.148, 5.207, 16.556], [4.64, 0.408, 16.391], [4.401, 7.25, 20.168], [0.793, 2.055, 19.756], [1.319, 9.823, 15.204], [1.903, 1.421, 11.926], [0.903, 0.354, 18.527], [1.546, 6.26, 13.807], [0.031, 3.302, 12.381], [10.365, 5.25, 13.199], [9.515, 3.21, 16.391], [9.82, 5.721, 11.25]]}, "structure_after_r2SCAN": {"cell_angstrom": [10.5, 10.5, 29.0], "elements": "O Si O O O O Si O O O Si O O O Si O O Si O Si O Si O O O Si O Si Si O Si Si O O O O Si O O O O O Si O O O O O Si Si Si Si O O O O O O O O Si O O Si Si Si O O Si O Si O O Hf O Hf Hf Hf Hf O Hf O Hf Hf O O Hf O Hf O Hf O Hf O O Hf O O O Hf O Hf O O O O O O O O O O Hf O O O O O O O O O O O Hf Hf Hf O Hf O O Hf O O O O Hf O Hf O Hf O O O O In V O V In O In O O O O O O O O In O O In In O", "tags": "0101000010011010010001010111010000100011110111101101010110111110100100111122112212211212121122221111122122211221212221111222122111121211122221211111111111111111111111", "positions_angstrom": [[2.121, 7.28, 5.043], [7.127, 8.244, 9.52], [10.264, 1.556, 7.778], [4.71, 2.743, 12.451], [2.691, 8.242, 7.532], [8.355, 8.876, 6.597], [4.831, 10.38, 5.926], [0.05, 10.174, 5.817], [6.813, 1.745, 13.777], [6.27, 8.581, 8.165], [0.687, 0.964, 6.554], [2.396, 9.342, 11.577], [1.392, 2.717, 9.821], [10.127, 7.461, 5.414], [1.022, 8.914, 10.81], [0.096, 8.623, 7.83], [5.405, 4.219, 6.192], [6.008, 5.47, 9.86], [1.073, 3.748, 7.382], [0.381, 2.865, 8.537], [3.674, 9.359, 5.348], [7.994, 3.419, 8.843], [3.021, 3.514, 5.519], [8.659, 7.528, 9.432], [0.8, 4.905, 5.059], [5.024, 4.868, 14.855], [4.966, 3.379, 15.544], [5.559, 1.387, 12.724], [0.868, 6.426, 5.626], [7.236, 4.433, 9.988], [1.425, 3.586, 5.807], [3.498, 0.993, 8.149], [4.831, 1.484, 5.452], [4.603, 10.494, 7.519], [7.468, 9.675, 10.158], [6.742, 6.724, 6.435], [9.913, 8.779, 6.367], [4.023, 2.496, 7.751], [3.419, 0.728, 9.748], [2.546, 4.088, 11.774], [8.823, 1.014, 11.46], [7.695, 3.85, 7.4], [6.857, 8.356, 6.679], [4.853, 4.975, 10.893], [0.929, 10.317, 10.009], [9.602, 3.538, 9.262], [6.358, 7.037, 10.303], [1.055, 6.288, 7.245], [4.142, 4.188, 12.067], [9.766, 7.162, 10.504], [1.317, 7.613, 8.135], [8.121, 5.292, 14.932], [0.813, 2.128, 5.404], [3.472, 8.077, 15.103], [2.126, 0.716, 7.296], [10.18, 8.39, 11.528], [4.65, 0.211, 13.291], [6.137, 9.443, 5.683], [7.566, 1.845, 9.278], [1.084, 7.52, 9.794], [2.29, 0.352, 10.814], [6.18, 1.01, 11.314], [4.333, 5.054, 13.431], [5.452, 5.758, 6.806], [7.552, 0.784, 10.48], [3.242, 7.932, 6.014], [4.287, 6.706, 6.199], [8.99, 6.263, 14.022], [4.372, 2.923, 6.208], [5.309, 5.519, 8.412], [1.443, 2.95, 11.43], [3.847, 5.488, 15.862], [6.328, 1.895, 18.162], [8.111, 5.931, 18.484], [2.959, 3.522, 21.906], [4.71, 4.936, 22.392], [4.74, 5.974, 18.678], [10.029, 3.368, 19.886], [4.709, 10.183, 22.405], [6.464, 6.048, 22.111], [6.475, 8.519, 19.815], [9.958, 3.518, 21.91], [1.209, 4.933, 22.392], [2.975, 8.511, 19.818], [6.353, 4.594, 18.318], [2.959, 0.796, 22.109], [9.915, 8.517, 19.789], [4.708, 8.809, 23.877], [2.931, 3.346, 16.375], [8.205, 3.56, 23.864], [4.701, 0.604, 18.476], [1.218, 3.986, 15.733], [9.96, 2.267, 23.494], [2.958, 8.77, 21.922], [4.706, 3.564, 23.862], [1.21, 10.181, 22.405], [2.681, 1.784, 15.003], [8.167, 7.397, 20.024], [3.154, 2.031, 17.954], [1.198, 6.032, 18.469], [3.048, 7.046, 18.37], [8.211, 4.934, 22.395], [1.209, 6.368, 23.922], [8.17, 9.937, 20.271], [4.71, 1.125, 23.922], [6.456, 3.523, 21.908], [6.457, 8.771, 21.922], [1.239, 4.708, 20.235], [8.245, 4.67, 20.171], [1.21, 1.124, 23.924], [1.212, 3.562, 23.862], [1.386, 6.708, 16.451], [2.96, 7.515, 23.501], [4.639, 4.646, 20.232], [8.215, 6.367, 23.925], [9.959, 0.79, 22.114], [6.461, 0.796, 22.111], [3.016, 9.844, 18.253], [6.499, 5.476, 14.805], [6.505, 9.867, 18.289], [1.222, 9.855, 20.29], [9.961, 6.046, 22.107], [9.958, 8.767, 21.92], [4.709, 6.369, 23.921], [6.435, 3.229, 19.732], [8.208, 10.181, 22.407], [6.46, 2.272, 23.492], [10.182, 4.348, 18.171], [2.954, 3.24, 19.766], [8.404, 2.153, 19.652], [4.661, 2.108, 20.0], [2.96, 2.272, 23.491], [4.721, 9.898, 20.22], [2.958, 6.048, 22.106], [1.19, 7.41, 19.964], [0.656, 1.544, 16.82], [8.118, 0.573, 18.426], [8.21, 1.122, 23.927], [9.961, 7.514, 23.501], [1.21, 8.809, 23.877], [6.461, 7.517, 23.503], [6.417, 7.09, 18.213], [8.205, 8.808, 23.878], [8.406, 1.716, 16.669], [2.92, 4.534, 18.165], [8.853, 2.238, 13.005], [2.513, 6.709, 15.227], [8.637, 3.75, 14.519], [1.111, 1.017, 15.206], [6.462, 1.863, 15.859], [10.272, 1.409, 14.284], [3.726, 10.138, 14.962], [9.854, 9.984, 18.312], [9.887, 6.997, 18.317], [8.437, 5.283, 16.519], [4.968, 0.484, 16.369], [4.765, 7.359, 20.141], [1.143, 2.168, 19.736], [1.536, 9.916, 15.16], [1.979, 1.476, 11.926], [1.271, 0.474, 18.49], [1.747, 6.351, 13.76], [0.146, 3.392, 12.326], [10.565, 5.382, 13.057], [9.806, 3.316, 16.321], [9.941, 5.766, 11.147]]}, "run_times": ["melt and quench of 2 cells with the learned potential PET-MAD, 64 runs (166 atoms): 2,128 to 5,548 s each on 4 vCPUs (AMD EPYC, Intel Xeon).", "r²SCAN relaxation, 127 runs (166 atoms): 118 to 1,987 s each on 16 vCPUs (AMD EPYC, Intel Xeon).", "HSE06 single point, 4 runs (166 atoms): 522 to 996 s each on 16 vCPUs (AMD EPYC, Intel Xeon)."]}